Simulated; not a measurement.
{"formula": "Ca3PtO6", "space_group": "R-3", "property": "magnetic ground state among collinear orders", "method": {"name": "r²SCAN", "program": "dft", "known_error": "On oxides and halides that come out as metals without a U in our tests, it told rightly whether a magnet has a net moment or is an antiferromagnet in 25 of 44, and gave moments to 32 of 38 that have no magnetic order. Its competing phases and elements may have used one too. Put on one zero, their energies agreed within 0.13 meV per atom in nine of ten, but about one magnetic run in fifty ended in another state."}, "notes": ["The moments are spins alone, and a site's is that within a sphere whose radius is about 0.4 of its atom's shortest bond.", "A label such as Pt1 counts that element's sites, in the structure's order.", "The values with spin–orbit coupling rest on a further run, with no atom moved and the spins started along c. All the others leave it out.", "Without a U, r²SCAN can turn an insulating oxide or halide with moments into a metal.", "The magnetic orders were compared without spin–orbit coupling, which is strong on Pt, and can change which is lowest.", "r²SCAN can give a metal moments that are too large, or that the real one lacks, and can choose the wrong order."], "caution": "Some of these results are doubtful; see the notes after them.", "structure": {"cell": {"a": 9.389, "c": 10.899}, "sites": [["Ca", "18f", 0.0419, 0.2692, 0.2023], ["Pt", "3a", 0, 0, 0], ["Pt", "3b", 0, 0, 0.5], ["O", "18f", 0.0268, 0.1872, 0.4028], ["O", "18f", 0.0273, 0.1806, 0.8945]], "relaxed_in": "r²SCAN", "starting_structure": "a calculated one from the Open Quantum Materials Database"}, "values": {"magnetic_order": "ferromagnetic", "kind_of_order_is_decided_in_this_method": true, "net_moment_μB_per_formula_unit": 2.0, "magnetisation_T": 0.17, "site_moments_μB": {"Pt1": 0.59, "Pt2": 0.66, "O1": 0.18, "O2": 0.16}, "spin_polarisation_at_fermi_level_percent": -100, "whole_band_gap_of_the_insulating_spin_eV": 3.53, "with_spin_orbit": {"sizes_of_spin_moments_μB": {"Pt": 0.43, "O": 0.12}, "net_spin_moment_μB_per_formula_unit": 1.37}, "without_it_on_the_same_k_points": {"sizes_of_spin_moments_μB": {"Pt": 0.63, "O": 0.17}, "net_spin_moment_μB_per_formula_unit": 2.0}, "list_of_orders": [{"order": "parallel spins", "energy_meV_per_magnetic_atom": 0}, {"order": "spins opposed in half of the Pt1–Pt2 pairs at 5.45 Å, 1/6 at 5.72 Å and 1/3 of the Pt1–Pt1 pairs at 6.53 Å", "energy_meV_per_magnetic_atom": 14.3}, {"order": "spins opposed in half of the Pt1–Pt2 pairs at 5.45 Å, half at 5.72 Å and 1/3 of the Pt1–Pt1 pairs at 6.53 Å", "energy_meV_per_magnetic_atom": 28}, {"order": "spins opposed in all of the Pt1–Pt2 pairs at 5.45 Å, 1/3 at 5.72 Å and 2/3 of the Pt1–Pt1 pairs at 6.53 Å", "energy_meV_per_magnetic_atom": 29}]}, "ground_state": {"method": "r²SCAN", "program": "dft", "energy_above_hull_meV_per_atom": 63}, "notes_on_the_results": {"notes": ["By their coarse meshes of k-points, the list's energies can be several meV off.", "The polarisation is averaged over about 0.1 eV, and is negative since it favours the minority spin.", "This is the lowest state found from 11 collinear starts. The list's distances and energies, per Pt, are from rougher runs with fewer k-points, on the structure relaxed from parallel spins. With the two compared states relaxed and with the full k-points, the best other state of short period (spins opposed in none of the Pt1–Pt2 pairs at 5.45 Å, 2/3 at 5.72 Å and 2/3 of Pt1–Pt1 at 6.53 Å) lies 19.3 meV per Pt higher. An order that turns over less often, as with two layers up and two down, lies closer to parallel spins, at +13.1 meV per Pt with the full k-points, but isn't counted as the best other state. The list leaves out further states, from +29 up.", "It is a half-metal, with its gap in the majority spin.", "Spin–orbit coupling takes the ground state's density of states at the Fermi level from 0.56 to 0.30 per eV per atom. So large a change may come from a sharp peak, and is then unreliable.", "By the formula's charges, its Pt has four 5d electrons, and in an octahedron spin–orbit coupling usually leaves such an ion with no moment (J = 0). So the real crystal may well have no moments on Pt, and no order of them. In our tests K₂OsBr₆ and Ba₂YIrO₆ kept their moments even with the coupling, though both are really non-magnetic (Warzanowski et al., doi:10.1103/PhysRevB.108.125120, 2023; and Hammerath et al., arXiv:1707.06027, 2017)."]}}